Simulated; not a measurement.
{"formula": "Mg2Ge2As3P", "space_group": "C2", "property": "Pockels effect", "method": {"name": "r²SCAN perturbation theory for χ⁽²⁾, the Raman tensors, the Born charges and the vibrations at Γ, in a clamped cell at 0 K and at low optical frequency", "program": "The DFT code, with our own scripts for combining those by Veithen, Gonze and Ghosez's formula", "known_error": "In our tests on three crystals whose gaps in r²SCAN are under 1.5 eV, CdSe's r was 0.9 times the measured one, GaAs's 1.4 times, and CuCl's had the wrong sign."}, "notes": ["r is in Voigt's notation, with x along a, y along b and z normal to both. Symmetry gives the entries that aren't listed, and all change sign in the inverted crystal.", "Each largest value is over all polarisations of the light and directions of the field. The field's sense, which isn't given, is the one that makes r positive, and its parts' signs follow that.", "A field E changes the refractive index n by −n³rE/2.", "The electrons' and the ions' parts are given for the six largest entries only.", "The remaining notes are on the crystal's structure and ground state.", "The gap in r²SCAN is typically 20 to 30% too narrow, by our tests."], "values": {"largest_r_pm_per_V": 4.53, "largest_n3r_pm_per_V": 134, "largest_n3r_over_the_permittivity_along_the_field_pm_per_V": 11.4, "of_the_largest_r": {"light_polarised": "at θ = 40° from z and φ = 68° from x", "field": "at θ = 41° from z and φ = 60° from x", "electrons_part_pm_per_V": 5.27, "ions_part_pm_per_V": -0.75, "clamped_permittivity_along_the_field": 11.8, "vibrations_that_give_most": [{"frequency_cm-1": 260, "part_pm_per_V": -0.35, "kinetic_energy": "52% on As and 46% on Ge"}, {"frequency_cm-1": 291, "part_pm_per_V": -0.17, "kinetic_energy": "58% on Mg, 31% on As and 10% on Ge"}, {"frequency_cm-1": 294, "part_pm_per_V": -0.13, "kinetic_energy": "73% on Mg and 25% on As"}]}, "r_pm_per_V": {"r61": 3.08, "r43": -2.99, "r32": -2.93, "r12": 2.91, "r41": -2.6, "r63": -2.42, "r52": -2.38, "r22": -0.37}, "electrons_parts_pm_per_V": {"r61": 3.75, "r43": -3.62, "r32": -3.46, "r12": 3.57, "r41": -3.05, "r63": -2.66}, "ions_parts_pm_per_V": {"r61": -0.67, "r43": 0.63, "r32": 0.53, "r12": -0.67, "r41": 0.44, "r63": 0.25}, "refractive_indices_for_light_polarised": {"along b": 3.046, "at θ = 25° from z and φ = 180° from x": 3.052, "at θ = 65° from z and φ = 0° from x": 3.181}}, "structure": {"cell": {"a": 12.411, "b": 5.931, "c": 5.892, "beta": 117.86}, "sites": [["Mg", "4c", 0.1209, 0, 0.8637], ["Ge", "4c", 0.1235, 0.488, 0.3786], ["As", "2a", 0, 0.7149, 0], ["As", "4c", 0.2501, 0.7412, 0.727], ["P", "2b", 0, 0.2741, 0.5]], "relaxed_in": "r²SCAN", "starting_structure": "a calculated one from the Open Quantum Materials Database"}, "ground_state": {"method": "r²SCAN", "program": "dft", "energy_above_hull_meV_per_atom": 12, "magnetic_order": "none"}, "notes_on_the_results": {"notes": ["The electrons' response keeps r²SCAN's own gap, which is about 1.5 eV on its k-mesh, though a mesh can miss the band edges. The cell is clamped, as above its acoustic resonances, so the part that a piezoelectric strain adds is left out.", "The product n³r is largest for about the same light and field as r.", "The ratio of n³r to the clamped permittivity along the field is largest for about the same light and field as r."]}, "run_times": {"this_property": ["r²SCAN DFPT Raman tensors and χ⁽²⁾ with their ground state (8 atoms, 4×4×4 k-mesh, 8×8×8 k-mesh for the density and further k-points of its own for the field's response): 9.8 min on 16 vCPUs (AMD EPYC).", "r²SCAN DFPT Γ-point phonons, permittivity and Born charges with their ground state (8 atoms, 135 k-points, 476-point k-mesh for the density and further k-points of its own for the field's response): 2.5 min on 16 vCPUs (AMD EPYC).", "Together these used 3.3 vCPU-hours."]}}